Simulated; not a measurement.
{"formula": "Li3Ag2NpS6", "space_group": "C2/m", "property": "orbital make-up of the electronic states", "method": {"name": "r²SCAN, with Löwdin's projections of the states", "program": "our DFT code", "known_error": "In our tests on 61 crystals, our DFT code and VASP agreed within 0.05 eV on a centre and 1 point on a share nine times in ten, but another choice of orbitals often changes a share by 10 to 60% of itself, and typically moves a centre by 0.1 eV, or by 0.3 for an early metal's d and 0.7 for a metal's p."}, "notes": ["Our DFT code projects the states on free atoms' orbitals, made orthogonal by Löwdin's method, and our own script averages over energy, so counts and shares are approximate.", "A shell's centre is the mean energy of the middle 80% of its filled states, over all its element's atoms, and its marks are the means around their 10% and 90% points. Its count includes its share of the bonds, so a formally empty shell has one too.", "Energies are from the Fermi level, and states are counted down to −12 eV, or −17 for Np 6d and S 3p. A shell may have gaps between its marks, so its centre is a mean and needn't be a level. Weight in a distant band can pull a mark far out, and the centre too.", "In reality the 5f states of Np are much changed by spin–orbit coupling and by correlation, which are left out, so their figures are only a rough guide.", "Densities of states are of both spins, and are converged to about 5%, except beside narrow peaks and in dips. Those at the Fermi level are averaged over about 0.1 eV, so beside a steep edge they take in its tail.", "The rest of the states lies in shells that aren't named, such as most elements' outer s, or in no orbital, as between the atoms. Most metals' empty p shells aren't projected on, so their neighbours' counts and shares take in part of that weight.", "The d shell of Np is wide enough to take in part of the neighbours' states, so its weight in the filled states and at the Fermi level can be too high.", "The remaining notes are on the crystal's structure and ground state.", "A partly filled 5f shell has several states in r²SCAN, and a calculation can end in one that is up to 0.1 eV per atom above the lowest, with another gap and another ranking of the magnetic orders.", "The ground state's moments on neptunium are the spins alone, without the orbital moments that spin–orbit coupling brings. The real moments on neptunium, and their order, may be quite different, or they may vanish.", "r²SCAN puts the filled 5f levels of neptunium too high and the empty ones too low, which can close a gap.", "r²SCAN can give a metal moments that are too large, or that the real one lacks, and can choose the wrong order."], "values": {"filled_shells": {"Ag 4d": {"electrons_per_atom": 9.7, "centre_eV": -3.94, "lower_mark_eV": -5.0, "upper_mark_eV": -1.9}, "Np 6d": {"electrons_per_atom": 2.7, "centre_eV": null, "lower_mark_eV": null, "upper_mark_eV": -2.2}, "Np 5f": {"electrons_per_atom": 4.0, "centre_eV": -1.67, "lower_mark_eV": -2.7, "upper_mark_eV": -0.9}, "S 3p": {"electrons_per_atom": 4.7, "centre_eV": -2.76, "lower_mark_eV": -4.8, "upper_mark_eV": -0.9}}, "states_at_the_fermi_level_per_eV_per_atom": 0.24, "mean_states_per_eV_per_atom_in_ranges_from_the_fermi_level": {"−1.5 to 0 eV": 0.47, "−0.3 to 0 eV": 0.25, "0 to 0.3 eV": 0.25, "0 to 1.5 eV": 0.56}, "shares_at_the_fermi_level_percent": {"S 3p": 66, "Ag 4d": 19, "Np 5f": 12, "Np 6d": 1, "the rest": 3}, "states_at_the_fermi_level_per_eV_per_atom_of_its_element": {"Ag 4d": 0.27, "Np 6d": 0.025, "Np 5f": 0.34, "S 3p": 0.32}}, "structure": {"cell": {"a": 6.674, "b": 10.83, "c": 6.676, "beta": 112.57}, "sites": [["Li", "2a", 0, 0, 0], ["Li", "4g", 0, 0.3398, 0], ["Ag", "4h", 0, 0.177, 0.5], ["Np", "2d", 0, 0.5, 0.5], ["S", "4i", 0.2509, 0, 0.722], ["S", "8j", 0.2311, 0.3386, 0.767]], "relaxed_in": "r²SCAN", "starting_structure": "a calculated one from the Alexandria database"}, "ground_state": {"method": "r²SCAN", "program": "our DFT code", "energy_above_hull_meV_per_atom": 84, "magnetic_order": "antiferromagnetic"}, "notes_on_the_results": {"notes": ["Part of Np 6d lies far down, among the s bands, which pull its lower mark down to −12.8 eV, and can pull its centre too, which comes out at −5.45 eV, so neither is given as a value.", "Within 1.5 eV of the Fermi level the density of states, per eV and atom and averaged over about 0.1 eV, is highest (1.10) at +0.70 eV. It stays above half of that from +0.48 to +1.28 eV. Unaveraged, it is under 0.002, as in a gap or a very light band, from about +1.27 to +1.62 eV."]}, "run_times": {"this_property": ["Our DFT code, r²SCAN single point with density of states (24 atoms, 147 k-points, 864-point k-mesh for the density of states, spin-polarised): 4.3 min on 16 vCPUs (Intel Xeon)."]}}